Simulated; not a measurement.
{"formula": "In3AlN4", "space_group": "Cm", "property": "point defect", "of": {"defect": "Sn on In's site", "site": ["In", "2a", 0.4867, 0, 0.4897]}, "method": {"name": "DD-RSH-CAM supercell at one k-point, with the atoms held where r²SCAN left them after a search in PBEsol, and corrected for its size", "program": "VASP 6.6.1, with our DFT code for the band gap and the permittivities, and pydefect 0.10.1 for the correction", "known_error": "Seventeen donors' levels were 0.19 eV from measured ones on average, but the six deeper than 0.1 eV were 0.4 off and the worst 1.7."}, "notes": ["A DX centre isn't ruled out, since the search has missed that deep state of charge −1 in other such donors. Only the nearest neighbours are listed, so longer bonds may be left out.", "A shallow level's depth isn't the hybrid's own, since the model takes its mass and permittivity from the study in r²SCAN."], "caution": "Some of these results are doubtful; see the notes after them.", "structure": {"cell": {"a": 12.596, "b": 3.421, "c": 5.952, "beta": 117.86}, "sites": [["In", "2a", 0, 0, 0], ["In", "2a", 0.2424, 0, 0.9055], ["In", "2a", 0.4867, 0, 0.4897], ["Al", "2a", 0.7442, 0, 0.4169], ["N", "2a", 0.1964, 0, 0.2227], ["N", "2a", 0.4326, 0, 0.0973], ["N", "2a", 0.6818, 0, 0.6555], ["N", "2a", 0.9157, 0, 0.5901]], "relaxed_in": "r²SCAN", "starting_structure": "an ordered model of a disordered alloy, made by putting other elements into a structure from the Materials Project or the Crystallography Open Database and relaxing it with the learned potential PET-OMat"}, "values": {"host_band_gap_eV": 1.53, "stable_charges": [1, 0], "transition_levels": [{"charges": "+1/0", "above_valence_band_eV": 1.52, "below_conduction_band_eV": 0.01, "kind": "shallow donor"}]}, "ground_state": {"method": "r²SCAN", "program": "our DFT code", "energy_above_hull_meV_per_atom": 69, "magnetic_order": "none"}, "notes_on_the_results": {"notes": ["Charges from +1 to −1 were calculated, in a supercell of 72 atoms whose images lie 10.3 Å apart. There, at one mean-value k-point, away from Γ, VASP relaxed ten defect structures with PBEsol, and then, with r²SCAN, the best at each charge that the defect held. A relaxation stops, often at its first step in the second functional, once it is predicted to gain under 4 meV more in the first or 8 meV in the second, and that gain is counted. One that runs out of steps may have up to 50 meV left. The size correction (after Kumagai and Oba) uses a static permittivity of 11.2 to 12.2 by axis. Of three sites it is on the one that is lowest at a charge of +1, by 0.03 and 0.22 eV in PBEsol. Its other charges were started only there, and on another site its levels may differ.", "VASP then ran DD-RSH-CAM on two of the defect's structures and on the perfect cell, with the atoms held. Those are the states that were stable in r²SCAN or might become so, and the hybrid hasn't tested any other charge. The valence-band top is the perfect cell's highest level, moved by r²SCAN's step from its k-point to the true top, and the gap of 1.5 eV is DD-RSH-CAM's by our DFT code. DD-RSH-CAM's share of exact exchange falls from 100% at short range to 15% at long range, which is the inverse of the crystal's electronic permittivity, and is half way between at 0.4 Å.", "As the Fermi level rises through the gap, the defect's charge goes from +1 to 0. (+1/0) is shallow: no deeper state of its electron was found, and a hydrogen-like model with a calculated band mass of 0.13 free-electron masses binds it by roughly 0.013 eV. No negative state was found to be stable in the gap.", "Counting from the valence-band top, the study from r²SCAN's energies, in HSE06's gap of 1.4 eV, has (+1/0) shallow, about 0.013 eV from the conduction-band bottom by a hydrogen-like model.", "At a charge of +1, it has 4 N at 2.04 to 2.11 Å, where In had 4 N at 2.11 to 2.18 Å.", "In DD-RSH-CAM some of the charge is in a band at a charge of 0, so that state is left out.", "These further numbers aren't settled. A state at a charge of 0 isn't counted, since some of the charge is in a band. If it is counted, then by DD-RSH-CAM's own states, at +1 and 0, (+1/0) lies 0.72 eV inside the conduction band. The energy of so spread an electron depends on the cell. At its one k-point, the perfect crystal's lowest empty level lies 1.19 eV above the conduction-band bottom, and the electron gains up to 0.27 eV by exchange with itself.", "The remaining notes are on the crystal's structure and ground state.", "At its size, the gap in r²SCAN is typically 20 to 40% too narrow, by our tests, and can be under half the real one."]}, "run_times": {"this_property": ["Our DFT code, r²SCAN DFPT permittivity and Born charges with their ground state (8 atoms, 384 k-points, 384-point k-mesh for the density and further k-points of its own for the field's response): 72 s on 16 vCPUs (AMD EPYC).", "Our DFT code, RPA@r²SCAN dielectric matrix at one q-point with its ground state (8 atoms, 6 k-points, 1,018 empty bands, 150 eV screening cutoff): 17 s on 16 vCPUs (AMD EPYC).", "Our DFT code, DD-RSH-CAM single point (8 atoms, 135 k-points): 40 s on 16 vCPUs (AMD EPYC).", "Our DFT code, r²SCAN single point (8 atoms, 80 k-points): 5 s on 4 vCPUs (AMD EPYC).", "Our DFT code, HSE06 single point (8 atoms, 135 k-points): 39 s on 16 vCPUs (AMD EPYC).", "Our DFT code, r²SCAN single point with band energies (8 atoms, 225 k-points, bands at 4 k-points): 9 s on 4 vCPUs (AMD EPYC).", "Our DFT code, r²SCAN DFPT Γ-point phonons, permittivity and Born charges with their ground state (8 atoms, 384 k-points, 384-point k-mesh for the density and further k-points of its own for the field's response): 61 s on 16 vCPUs (AMD EPYC).", "pydefect, finite-size charge corrections, 10 runs: 2 to 4 s each on 4 vCPUs (Intel Xeon), summing to 24 s.", "Its runs, timed or not, include those on the perfect crystal, and the semilocal search for the defect's structures."]}}